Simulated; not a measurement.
{"formula": "La3Ge7", "space_group": "Cmmm", "property": "relaxed structure and formation energy", "method": {"name": "r²SCAN", "program": "dft", "known_error": "On alloys and other crystals with few anions or none in our tests, it missed measured formation enthalpies by 0.05 eV per atom and volumes by 1.5% on average. Its competing phases and elements may have used any of our builds. Put on one zero, their energies agreed within 0.13 meV per atom in nine of ten, but about one magnetic run in fifty ended in another state."}, "notes": ["A learned potential took the relaxation's first steps, and DFT finished it. No distortion of lower symmetry was looked for, except any that an order of spins or orbitals brings, so the crystal may be unstable against one.", "The hull is built from a list of measured and predicted phases of these elements, in the same method. Most of those were relaxed by a learned potential and then loosely by DFT, which in a few left the potential's cell as it was.", "The states at the Fermi level are averaged over about 0.1 eV.", "A label such as La1 counts that element's sites, in the structure's order.", "The formation energy is relative to double hcp La and diamond Ge.", "Our list of phases has no other structure of this formula, so none was compared."], "structure": {"cell": {"a": 4.179, "b": 26.193, "c": 4.315}, "sites": [["La", "2a", 0, 0, 0], ["La", "4i", 0, 0.1784, 0], ["Ge", "2c", 0.5, 0, 0.5], ["Ge", "4i", 0, 0.4108, 0], ["Ge", "4j", 0, 0.0899, 0.5], ["Ge", "4j", 0, 0.2788, 0.5]], "relaxed_in": "r²SCAN", "before_relaxation": {"source": "a guess, made by putting other elements into another crystal's structure, and relaxing or resizing it with learned potentials", "space_group": "Cmmm", "cell": {"a": 4.22, "b": 25.805, "c": 4.3}, "sites": [["La", "2a", 0, 0, 0], ["La", "4i", 0, 0.1782, 0], ["Ge", "2c", 0.5, 0, 0.5], ["Ge", "4i", 0, 0.411, 0], ["Ge", "4j", 0, 0.0893, 0.5], ["Ge", "4j", 0, 0.2789, 0.5]]}}, "values": {"formation_energy_eV_per_atom": -0.546, "energy_above_hull_meV_per_atom": 141, "cohesive_energy_eV_per_atom": 4.44, "band_gap_eV": 0.0, "states_at_fermi_level_per_eV_per_atom": 0.46, "unenhanced_sommerfeld_coefficient_mJ_per_K2_per_mol_of_atoms": 1.08, "density_g_per_cm3": 6.5, "volume_Å3_per_atom": 23.62, "magnetic_order": "none", "dimensions_of_bonding": 3, "is_polar": false, "nearest_neighbours_Å": {"Ge–Ge": 2.58, "La–Ge": 3.0}, "neighbours": {"La1": "12 Ge (4 at 3.00, 4 at 3.13 and 4 at 3.19 Å) [cuboctahedron]", "La2": "10 Ge at 3.14 to 3.40 Å", "Ge1": "4 La at 3.00 Å and 8 Ge (4 at 3.15 and 4 at 3.18 Å) [cuboctahedron]", "Ge2": "4 Ge at 3.00 Å and 4 La (2 at 3.13 and 2 at 3.14 Å)", "Ge3": "6 Ge (4 at 3.00 and 2 at 3.15 Å) and 4 La (2 at 3.17 and 2 at 3.19 Å)", "Ge4": "2 Ge at 2.58 Å (108° apart) and 6 La (4 at 3.21 and 2 at 3.40 Å)"}, "lowest_mixture_of_other_formulas": [{"formula": "La6Ge11", "space_group": "P2_1/c", "share_of_atoms": 0.85, "formation_energy_eV_per_atom": -0.808, "structure_is_from": "the Materials Project"}, {"formula": "Ge", "share_of_atoms": 0.15}], "energy_above_that_mixture_meV_per_atom": 141}, "notes_on_the_results": {"notes": ["The relaxed crystal is itself among the listed phases, one built by analogy with a form of La₃Sn₇.", "No lower state came from starting with parallel spins."]}, "run_times": {"relaxation_and_ground_state": ["The learned potential PET-MAD, first guess at the structure, which DFT may not use (10 atoms): 15 s on 4 vCPUs (AMD EPYC).", "r²SCAN single point, 4 runs (10 atoms): from 12 s (160 k-points, light settings) to 24 s (160 k-points, spin-polarised, light settings) on 4 vCPUs (AMD EPYC), summing to 72 s.", "r²SCAN single point (10 atoms, 480 k-points): 9 s on 16 vCPUs (AMD EPYC).", "r²SCAN relaxation, 2 runs (10 atoms): 12 s (243 k-points, 5 steps) and 25 s (480 k-points, 4 steps) on 16 vCPUs (AMD EPYC).", "r²SCAN single point with band energies (10 atoms, 200 k-points, bands at 179 k-points): 17 s on 16 vCPUs (AMD EPYC).", "Together these used 23 vCPU-minutes."]}}